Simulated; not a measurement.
{"step": "CH3C(CH)CH3* → CH3C(C)CH3* + H*", "face": "Ru(10-11)", "about": "Part of a network of reactions for the thermal atomic layer deposition of Ru on itself. The slab was cut from the crystal at rev-vdW-DF2's lattice (a = 2.711, c = 4.276 Å), and is 6.5 Å thick, with its lowest 50% of atoms held. In rev-vdW-DF2 its surface energy is 10% above that of the lowest face that was tried, (0001). In rev-vdW-DF2's tests of this slab with Cl, CO and an adatom, a finer k-mesh than the energies' moved an energy of adsorption by up to 0.02 eV (1.0%), a wider cell (where the site was the same) by 0.008 eV (0.4%), and more held layers by 0.09 eV (4.8%), where the percentages are of those energies' mean size.", "method": "Plane-wave PAW DFT in our DFT code. rev-vdW-DF2 made the structures and vibrations, from starts that learned potentials proposed, and r²SCAN+rVV10, optB88-vdW and RPBE are single points on those structures. optB88-vdW is close kin to rev-vdW-DF2, so their agreement shows little, and RPBE has no dispersion, so it binds large fragments too weakly. A star marks what is adsorbed. Each fragment is alone in its cell on a clean face, where a film that grows is crowded and rough. Energies are electronic, with no zero-point energy unless they say so. The slab is Ru56, with its lowest 28 atoms held, in a cell of 0.93 nm² by 22.5 Å, with a dipole correction. Its k-mesh is 2×2 shifted for structures and 3×3 for energies, which are extrapolated from a Gaussian smearing of 0.2 eV. Each energy had a search for lower electronic states. rev-vdW-DF2's also tested for a magnet, and the other methods have spin only where it found one. Wavenumbers are with the slab held still, so by the reduced mass the stretch of a bond to one of its atoms is too low, by up to about half where that atom is much the lighter. Reactants and products are each at their lowest found, and apart, from runs that aren't among those timed here. Atoms count as bonded within 1.22 times the sum of their covalent radii plus 0.1 Å, and hollows of different stacking aren't told apart.", "search": "The learned potential PET-MAD began 18 scans and 40 guesses with the bonds half made, and refined the lowest, which it also tried at 24 other places. Another learned potential climbed from 32 copies of the lowest tops. DFT tried 4 of the lowest paths, and a lower one may exist. Moves between sites and conformers are taken to be faster than the step. One calculator jumped between all these structures, which is the likely cause of any warning on its trajectory's energy.", "known_errors": ["Against 15 barriers of small molecules on Ru, Rh, Ir and NiAl, derived from measurements (three are those of functionals that match molecular beams, one of them RPBE), the mean absolute error was 0.41 eV (46% of the mean size) in rev-vdW-DF2, 0.50 (55%) in r²SCAN+rVV10, 0.35 (39%) in optB88-vdW and 0.16 (18%) in RPBE. On average rev-vdW-DF2 put the 7 from the gas 0.56 eV (77%) too low, the 5 splittings on the surface 0.29 eV (31%) too low and the 3 recombinations 0.28 eV (22%) too high. In rev-vdW-DF2, 29 differences between them of over 0.2 eV (0.87 on average) were 58% off, and 86% had the right sign. So rev-vdW-DF2 missed our pass mark (0.2 eV and 25%, with differences under 50% off and 85% right in sign). RPBE met it. Trends between faces are barely tested. No measured case had a halogen, a precursor or a large ligand, or was on Mo or a silicide.", "A random 162 steps were searched again on PET-MAD alone, about three times as hard and from another seed. In rev-vdW-DF2 its top was over 0.1 eV lower (about 14% of a typical barrier) in 24, and that much higher in 11. Only 10 of the lower ones were converged saddles that lead to the products, and those were at most 0.5 eV lower.", "As a test of the program alone, VASP made r²SCAN+rVV10 single points on the same structures for 1099 steps of smaller fragments without spin. Its barriers differed from our DFT code's by a mean 0.004 eV (0.6% of their mean size), and by at most 0.03."], "outcome": "The top is a saddle that was converged on DFT's forces, with a negative curvature along its mode. DFT relaxations from its two sides gave the structures before and after it. Those could stop at 0.05 eV/Å, so either may be a shelf and no true minimum.", "top_above_the_reactants_eV": {"rev-vdW-DF2": 0.15, "r²SCAN+rVV10": 0.16, "optB88-vdW": 0.16, "RPBE": 0.09, "range": "0.07 eV, 50% of their mean size (0.01 eV without RPBE)"}, "reaction_energy_eV": {"rev-vdW-DF2": -0.58, "r²SCAN+rVV10": -0.62, "optB88-vdW": -0.54, "RPBE": -0.57, "range": "0.08 eV, 14% of their mean size (0.08 eV without RPBE)", "signs": "agree"}, "rates": {"about": "By transition-state theory, at kT/h over the highest in free energy of the top and the two sides, with no tunnelling, diffusion or count of equivalent paths. Where two fragments meet, a constant is per site, and is to be multiplied by both coverages. The adsorbate's atoms vibrate harmonically on a rigid slab, with imaginary modes and those under 50 cm⁻¹ raised to that, which understates the entropy of what is loosely bound.", "°C": [200, 300, 400], "forward": {"rev-vdW-DF2_zero_point_change_to_the_top_eV": -0.08, "rev-vdW-DF2_prefactor_over_the_top_at_300_°C_per_s": "1.4e+13", "log10_rate_constant_per_s": {"rev-vdW-DF2": [12.4, 12.6, 12.7], "r²SCAN+rVV10": [12.2, 12.5, 12.6], "optB88-vdW": [12.3, 12.5, 12.7], "RPBE": [13.0, 13.1, 13.1], "range": [0.8, 0.6, 0.5], "range_without_RPBE": [0.2, 0.1, 0.1]}}, "backward": {"rev-vdW-DF2_zero_point_change_to_the_top_eV": 0.01, "rev-vdW-DF2_prefactor_over_the_top_at_300_°C_per_s": "7.2e+12", "log10_rate_constant_per_s": {"rev-vdW-DF2": [4.9, 6.3, 7.3], "r²SCAN+rVV10": [4.3, 5.9, 6.9], "optB88-vdW": [5.3, 6.7, 7.6], "RPBE": [5.7, 7.0, 7.9], "range": [1.4, 1.1, 1.0], "range_without_RPBE": [1.0, 0.8, 0.7]}}}, "in_rev-vdW-DF2": {"apart": {"CH3C(CH)CH3*": "C to 3 Ru; H to 1 Ru; C to 1 Ru", "CH3C(C)CH3*": "C to 4 Ru; C to 1 Ru", "H*": "H to 3 Ru"}, "along_the_path": {"before": {"eV_against_the_top_on_the_structures_mesh": -0.13, "parting_C1–H2_Å": 1.21, "bonded": "C to 3 Ru; H to 1 Ru; C to 1 Ru"}, "top": {"eV_against_the_top_on_the_structures_mesh": 0.0, "parting_C1–H2_Å": 1.56, "bonded": "C to 3 Ru; H to 1 Ru; C to 1 Ru"}, "after": {"eV_against_the_top_on_the_structures_mesh": -0.59, "parting_C1–H2_Å": 2.62, "bonded": "C to 3 Ru; H to 2 Ru; C to 1 Ru"}}, "at_the_top": {"bonds_to_the_slab_Å": {"C1–Ru(s)": [2.0, 2.08, 2.13], "H2–Ru(s)": [1.67], "C3–Ru(s)": [2.35]}, "own_bonds_Å": {"C1–C3": 1.41, "C3–C4": 1.51, "C3–C8": 1.51}, "bader_charge_e": -0.43, "bader_charges_e": {"C1": -0.45, "C3": -0.05, "C4": 0.02, "C8": 0.03}, "work_function_eV": {"clean": 5.2, "with_it": 4.55}, "d_band_centre_of_the_bonded_atoms_when_clean_eV": -1.38, "largest_move_of_a_slab_atom_Å": 0.11, "wavenumbers_cm-1": "778i 76 99 126 191 214 224 263 354 409 459 535 570 828 920 951 1028 1040 1165 1337 1340 1367 1403 1411 1425 1447 1823 2895 2901 2968 2975 2999 3018", "structure_Å": "C1 0.00 0.00 1.32; H2 -1.56 0.06 1.44; C3 0.43 -0.90 2.31; C4 -0.53 -1.82 3.03; H5 -0.82 -1.37 4.00; H6 -0.05 -2.79 3.25; H7 -1.44 -2.01 2.45; C8 1.71 -0.64 3.06; H9 1.47 -0.19 4.04; H10 2.25 -1.58 3.26; H11 2.38 0.04 2.52; Ru(s) -1.40 -0.06 -0.22; Ru(s) 0.84 1.32 0.07; Ru(s) 0.88 -1.48 0.07"}}, "run_times": ["a search for a fragment's poses with the learned potential PET-MAD (67 atoms): 268 s on 16 vCPUs (Intel Xeon).", "a search for a step's saddles with the learned potential PET-MAD (67 atoms): 675 s on 16 vCPUs (Intel Xeon).", "rev-vdW-DF2 search for a saddle and its ends in our DFT code, with the learned potential PET-MAD choosing the steps, 2 runs (67 atoms): 189 to 382 s each on 16 vCPUs (AMD EPYC).", "rev-vdW-DF2 relaxation of a slab in our DFT code (56 atoms): 27 s on 16 vCPUs (AMD EPYC).", "rev-vdW-DF2 single point on a slab in our DFT code, with a search for lower electronic states, 3 runs (56 to 67 atoms): 19 to 414 s each on 16 vCPUs (AMD EPYC, Intel Xeon).", "r²SCAN+rVV10 single point on a slab in our DFT code, with a search for lower electronic states, 2 runs (56 to 67 atoms): 134 to 142 s each on 16 vCPUs (AMD EPYC).", "optB88-vdW single point on a slab in our DFT code, with a search for lower electronic states, 2 runs (56 to 67 atoms): 45 to 86 s each on 16 vCPUs (AMD EPYC, Intel Xeon).", "RPBE single point on a slab in our DFT code, with a search for lower electronic states, 2 runs (56 to 67 atoms): 65 to 80 s each on 16 vCPUs (Intel Xeon).", "searches for saddles and their ends with a learned potential, and not DFT (67 atoms): 17 s on one shared H100.", "rev-vdW-DF2 force constants of an adsorbate by finite differences in our DFT code, 2 runs (67 atoms): 343 to 481 s each on 16 vCPUs (AMD EPYC)."]}